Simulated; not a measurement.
{"formula": "C5H4MnN2O5", "space_group": "P2_1", "property": "altermagnetism and spin splitting", "method": {"name": "r²SCAN+rVV10", "program": "dft", "known_error": "Its classing of a given order agreed with a second analysis for all 137 antiferromagnets in our tests, and r²SCAN overstated the largest splitting by 40% in the one metal that we set against photoemission (Yang et al., arXiv:2405.12575)."}, "notes": ["These values belong to the calculated collinear order, which may well not be the real one, and another order would have others.", "A mean splitting is over a k-mesh with points where symmetry allows no splitting, which in our tests made it typically 5% too low, and can hide most of a small one.", "The remaining notes are on the crystal's structure and ground state.", "Without a U, the gap in r²SCAN+rVV10 of a compound with moments on an open d shell can be several times too narrow.", "r²SCAN+rVV10 can choose the wrong magnetic order, or give one to a crystal that really has none."], "structure": {"cell": {"a": 7.035, "b": 7.152, "c": 7.728, "beta": 117.66}, "sites": [["Mn", "2a", 0.2183, -0.002, 0.3438], ["C", "2a", 0.0667, 0.3241, 0.044], ["C", "2a", 0.1184, 0.7422, 0.6193], ["C", "2a", 0.147, 0.8213, 0.9644], ["C", "2a", 0.2211, 0.7885, 0.8292], ["C", "2a", 0.4916, 0.8503, 0.1183], ["O", "2a", 0.0657, 0.1718, 0.4623], ["O", "2a", 0.0778, 0.3928, 0.8994], ["O", "2a", 0.2295, 0.2571, 0.1918], ["O", "2a", 0.231, 0.7757, 0.5328], ["O", "2a", 0.4559, 0.5325, 0.4479], ["N", "2a", 0.3177, 0.8616, 0.1418], ["N", "2a", 0.4394, 0.8099, 0.9316], ["H", "2a", 0.3552, 0.6127, 0.4688], ["H", "2a", 0.3447, 0.3654, 0.7693], ["H", "2a", 0.3747, 0.4299, 0.3621], ["H", "2a", 0.4531, 0.2929, 0.1228]], "relaxed_in": "r²SCAN+rVV10", "starting_structure": "a measured one from the Crystallography Open Database"}, "values": {"is_altermagnet": true, "largest_spin_moment_within_a_sphere_μB": 4.15, "wave_type": "d", "mean_splitting_in_the_top_1_eV_of_filled_states_eV": 0.001, "mean_splitting_in_the_bottom_1_eV_of_empty_states_eV": 0.028, "largest_splitting_in_those_filled_states_eV": 0.006, "is_clearly_below_other_sorts_of_order": false, "best_other_order_less_best_altermagnet_meV_per_magnetic_atom": null}, "ground_state": {"method": "r²SCAN+rVV10", "program": "dft", "energy_above_hull_meV_per_atom": 126, "magnetic_order": "antiferromagnetic"}, "notes_on_the_results": {"notes": ["In the calculated order, spins are opposed in all of the Mn–Mn pairs at 5.04 Å and in all at 5.91 Å. The real crystal's pattern can be another.", "It is an altermagnet, of d-wave type. No translation or inversion takes one spin's atoms to the other's, but a twofold screw rotation does. So the two spins' bands are split, with a sign that changes across two surfaces through Γ. Of the orders that were searched, the best that isn't an altermagnet came out no higher than it. That compares the best order of each sort on the structure and k-points of the search's rougher runs, and so leaves out what each gains by relaxing. An order that alternates from cell to cell is no altermagnet. For each of the 7 distinct ways to double the cell, the one that is most like this order was also run, with no atom moved from this order's own relaxed structure. The lowest of those, which alternates across the (001) planes, lies 3 meV per Mn higher.", "The splittings leave out spin–orbit coupling, and are between each band and the same band of the other spin at its k-point. The largest splitting found in the top 1 eV of the filled states is 0.006 eV, between −0.32 and −0.31 eV from the valence top, at a point near k = (0.17, 0.17, −0.33). Bands are paired in order of energy, which understates a splitting where they cross. Here k is in the reciprocal axes of the conventional cell."]}, "run_times": {"this_property": ["r²SCAN+rVV10 single point, 8 runs (spin-polarised): from 27 s to 40 s (both of those: 68 atoms, 32 k-points) on 16 vCPUs (AMD EPYC), summing to 4.5 min."]}}